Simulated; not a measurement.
{"material": "amorphous Hf₇₅Si₂₅ oxynitride with 16% N", "nominal_atomic_percent": {"Hf": 26.3, "N": 10.39, "O": 54.55, "Si": 8.77}, "how_its_cells_were_made": "The learned potential PET-MAD-S 1.6 cooled 6 melts of about 98 atoms (starting temperature 4400 to 4500 K) at 96 to 99 K/ps, with its pressure corrected to DFT's, to 45% of their starting temperature, and then to 300 K in a few ps. VASP, in r²SCAN+rVV10 without spin, then relaxed each glass's atoms and volume at 0 K. Springs kept the hot anions from pairing. So fast a quench leaves more disorder than a real glass has, and the composition may really crystallise or unmix.", "cell": "Number 3 of 6. One cell's values scatter about the glass's.", "atoms_in_the_cell": {"Hf": 25, "N": 10, "O": 53, "Si": 9}, "structure": {"method": "A learned potential's quench, last relaxed in r²SCAN+rVV10 by our DFT code.", "cubic_cell_side_angstrom": 10.628, "positions_angstrom": {"Hf": [[8.14, 5.1, 5.14], [0.56, 4.71, 2.73], [0.25, 0.37, 8.17], [0.13, 2.96, 10.61], [7.5, 7.35, 2.15], [8.84, 3.06, 7.92], [5.63, 3.27, 6.55], [3.28, 3.52, 1.21], [2.55, 8.61, 6.14], [6.03, 3.11, 9.62], [4.85, 8.84, 3.1], [1.0, 1.4, 5.36], [10.05, 7.97, 4.06], [7.47, 8.47, 5.77], [9.51, 8.7, 10.15], [2.42, 6.97, 3.42], [6.02, 1.37, 2.37], [0.06, 6.45, 7.03], [8.49, 1.03, 5.23], [3.97, 5.24, 8.39], [3.51, 10.56, 10.6], [9.54, 0.1, 2.27], [5.21, 8.5, 8.33], [9.07, 5.45, 10.01], [4.45, 6.53, 0.75]], "N": [[1.09, 7.55, 5.23], [4.14, 7.22, 4.5], [5.06, 0.15, 3.77], [4.05, 1.91, 0.04], [4.11, 3.1, 8.22], [9.92, 1.44, 6.7], [4.11, 4.79, 6.03], [7.81, 4.03, 9.56], [9.78, 4.5, 1.13], [7.18, 3.28, 2.2]], "O": [[4.72, 3.15, 2.66], [5.87, 4.77, 8.0], [8.89, 8.77, 2.42], [8.51, 6.3, 3.53], [6.83, 2.22, 8.02], [2.07, 3.42, 9.99], [2.81, 9.18, 3.96], [7.76, 2.98, 5.87], [10.38, 4.21, 9.06], [9.75, 9.51, 8.37], [6.64, 8.35, 3.89], [10.09, 1.25, 4.02], [3.19, 8.92, 9.39], [2.85, 5.38, 1.99], [2.45, 10.43, 1.56], [1.54, 7.84, 7.84], [1.82, 5.02, 4.4], [0.49, 9.66, 3.17], [4.57, 4.58, 10.55], [5.23, 6.98, 9.56], [7.73, 0.72, 3.15], [9.5, 3.91, 3.63], [9.89, 1.75, 9.27], [4.46, 9.63, 6.36], [7.65, 9.57, 10.55], [10.23, 10.32, 0.47], [3.34, 7.89, 1.84], [6.77, 1.47, 0.23], [9.7, 6.89, 8.67], [5.35, 10.29, 9.35], [2.18, 0.94, 9.12], [5.83, 5.66, 2.17], [9.49, 2.05, 1.5], [6.8, 10.55, 5.82], [4.17, 7.12, 7.11], [1.82, 5.3, 7.14], [9.46, 4.73, 6.65], [0.47, 6.71, 2.72], [9.07, 9.56, 5.1], [2.77, 6.37, 9.79], [8.43, 7.07, 0.41], [5.76, 7.98, 1.42], [5.32, 10.37, 1.2], [1.56, 10.41, 6.49], [6.98, 8.48, 7.66], [4.76, 1.66, 5.92], [1.93, 2.97, 5.97], [1.39, 3.11, 1.79], [9.08, 7.08, 5.78], [2.16, 1.08, 3.79], [0.81, 8.06, 10.42], [6.25, 4.34, 4.49], [6.5, 6.44, 5.82]], "Si": [[3.09, 2.34, 9.28], [2.43, 4.49, 5.85], [6.0, 4.22, 2.9], [2.0, 7.76, 9.43], [5.2, 0.2, 5.45], [1.99, 10.3, 3.09], [6.43, 10.54, 10.54], [4.84, 6.32, 5.71], [8.83, 3.42, 2.12]]}}, "density": {"method": "The volume that VASP's r²SCAN+rVV10 gave after the learned potential's quench.", "known_error": "It was 4% from the measured density (root mean square) in 45 oxide glasses and dense films.", "g_per_cm3": 7.89}, "thermal_conductivity": {"method": "Calculated by the harmonic theory of Allen and Feldman, in r²SCAN+rVV10 without spin, by our plane-wave PAW DFT code. That relaxed the cell's atoms again at its volume, to 0.003 eV/Å, and found its force constants by perturbation theory, at 500 eV and Γ. They were interpolated to 4×4×4 wavevectors, with the long-ranged forces of the Born charges. A mode's diffusivity sums its couplings to the others by the heat flux, and we gave that sum's delta function a Gaussian's standard deviation of 1.3 meV, which is four spacings of the lower half of the modes. The modes have Bose–Einstein statistics, and the structure is frozen at every temperature. Anharmonicity, the long free paths of sound waves, any electrons' heat and a film's interfaces are left out.", "known_error": "It usually reads low, and it failed its check on films. For about 55 bulk oxide glasses at room temperature, it gave a median 0.8 of the measured value, and 0.65 to 1.1 for eight in ten. About a quarter of those were measured as diffusivities, which we multiplied by our own heat capacities. For 19 oxide and nitride films the median was 0.8 too, but that range was 0.5 to 1.6, and it predicted the changes between one laboratory's films no better than assuming none. In–Zn and In–Ga–Zn oxides read 0.45 to 0.75, and no oxide of Hf or Zr could be checked. Other temperatures are nearly unchecked, and the cold values can be much lower still, as Si₃N₄'s was at 100 K.", "at_300_k_w_per_m_k": 0.699, "along_x_y_and_z_at_300_k_w_per_m_k": [0.708, 0.714, 0.675], "by_temperature_w_per_m_k": {"100 K": 0.338, "150 K": 0.468, "200 K": 0.569, "250 K": 0.644, "300 K": 0.699, "400 K": 0.77, "500 K": 0.811, "600 K": 0.836}}, "dielectric_response": {"method": "Perturbation theory in r²SCAN+rVV10 by our DFT code, on a shifted 2×2×2 mesh, with the ions' part from the harmonic modes at Γ. One soft mode can dominate that part in a cell.", "known_error": "These weren't themselves checked against measurements. In 356 oxide cells both constants were a median 2% above those of a method in VASP, whose static constant erred by about 25% against measured oxides. That one was 1.6 to 1.8 times too high for five of nine films with much La or Zr, and only 0.4 to 0.6 of the four highest measured constants, those of Nb₂O₅, SrTa₂O₆, LaLuO₃ and a bismuth borate.", "electronic_dielectric_constant": 4.24, "static_dielectric_constant": 16.2, "mean_born_charges_e": {"Hf": 4.81, "N": -2.78, "O": -2.33, "Si": 3.43}}, "run_times": ["r²SCAN+rVV10 relaxation, perturbation theory with a field and Allen–Feldman sums in our DFT code (97 atoms): 771 s on 16 vCPUs (AMD EPYC)."]}